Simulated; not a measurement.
{"formula": "SiC", "space_group": "P6_3mc", "property": "a dopant's or impurity's charge states, levels and formation energy", "of": {"defect": "Li on C's site", "site": ["C", "2a", 0, 0, 0.1874]}, "series": ["Guests on C's site in SiC (P6_3mc)", "Li on C's site in different crystals"], "results": {"r²SCAN": {"method": {"name": "r²SCAN supercell at one k-point, searched from several starting structures in PBEsol, corrected for its size, and set against HSE06's band edges, with the energies of the states that are stable or nearly so from a larger supercell of 184 atoms", "program": "VASP 6.6.1 for the supercells and the alignment of the band edges, and our DFT code for the host's permittivities, gap in HSE06 and competing phases, with our own scripts for the search, the relaxations and the size correction", "known_error": "As it's run here, against 16 measured levels of s and p elements on a site (12 in Si or Ge), this method was 0.09 eV off on average, or 7% of the gap (34% at worst), where guessing mid-gap is 31% off. That passed our mark. It gave no value for 2 more. The tests of the method as it's run here weren't blind: the calculation, and our rules for which values count, were refined after results on those cases had been seen, though nothing was fitted to them. Formation energies were checked only for 8 interstitial 3d metals in Si, and were 0.43 eV (16%) from measured ones on average, and mostly too low.", "formation_energies": "They are VASP's, all lowered by 0.10 eV, which is our DFT code's difference from it on single points at a charge of +2, each with its own elements. That is because VASP's PAW files here are lighter."}, "values": {"host_band_gap_in_HSE06_eV": 3.14, "stable_charges": [3, 2, 1, 0, -1], "further_charges_may_be_stable": true, "transition_levels": [{"charges": "+3/+2", "above_valence_band_eV": 1.34, "below_conduction_band_eV": 1.8}, {"charges": "+2/+1", "above_valence_band_eV": 1.61, "below_conduction_band_eV": 1.53}, {"charges": "+1/0", "above_valence_band_eV": 2.08, "below_conduction_band_eV": 1.06}, {"charges": "0/-1", "above_valence_band_eV": 2.27, "below_conduction_band_eV": 0.87}], "formation_energy_with_fermi_level_at_valence_band_top_eV": {"+3": 1.33, "+2": 2.66, "+1": 4.27, "0": 6.35, "-1": 8.62, "-2": 12.35}, "formation_energy_with_fermi_level_in_mid_gap_eV": 5.8, "growth_for_these_energies": {"favours_the_defect": "most", "chemical_potentials_from_elements_at_0_K_eV": {"Li": -0.42, "C": -0.59}, "in_equilibrium_with": ["solid LiSi from the Materials Project"]}, "unpaired_electrons": {"+3": 0, "+2": 1, "+1": null, "0": 1, "-1": 0}, "capture_of_a_carrier": {"charge_before": 1, "captures": "hole", "zero_phonon_line_eV": 1.61, "relaxation_energy_eV": 0.57, "mean_phonon_energy_meV": 59, "huang_rhys_factor": 9.7, "classical_barrier_to_nonradiative_capture_eV": 0.48, "emission_peak_if_radiative_eV": 1.04, "emission_width_at_300_K_eV": 0.48}}, "bader_charges": {"method": "Bader's partition of r²SCAN's density in our DFT code, on VASP's structures and spins, in units of e. They are usually much smaller than formal charges.", "by_the_cell's_charge": {"+3": {"guest": 0.81, "atom_that_it_replaces": -2.89, "nearest_neighbours": [{"element": "Si", "count": 3, "mean_charge": 2.41, "in_the_perfect_crystal": 2.89}, {"element": "C", "count": 3, "mean_charge": -2.88, "in_the_perfect_crystal": -2.89}]}, "+2": {"guest": 0.81, "atom_that_it_replaces": -2.89, "nearest_neighbours": [{"element": "Si", "count": 6, "mean_charge": 2.56, "in_the_perfect_crystal": 2.89}, {"element": "C", "count": 3, "mean_charge": -2.87, "in_the_perfect_crystal": -2.89}]}, "+1": {"guest": 0.8, "atom_that_it_replaces": -2.89, "nearest_neighbours": [{"element": "Si", "count": 2, "mean_charge": 2.13, "in_the_perfect_crystal": 2.89}, {"element": "C", "count": 3, "mean_charge": -2.86, "in_the_perfect_crystal": -2.89}]}, "0": {"guest": 0.81, "atom_that_it_replaces": -2.89, "nearest_neighbours": [{"element": "Si", "count": 3, "mean_charge": 1.9, "in_the_perfect_crystal": 2.89}, {"element": "C", "count": 3, "mean_charge": -2.86, "in_the_perfect_crystal": -2.89}]}, "−1": {"guest": 0.82, "atom_that_it_replaces": -2.89, "nearest_neighbours": [{"element": "Si", "count": 5, "mean_charge": 2.19, "in_the_perfect_crystal": 2.89}, {"element": "C", "count": 3, "mean_charge": -2.85, "in_the_perfect_crystal": -2.89}]}}}, "second_code": {"method": "Our DFT code repeated the stable states in r²SCAN as single points on VASP's structures and spins, with its own PAW files and its own energies of the elements. It then searched each for a lower electronic state, with the spin free and the atoms held. The structures, the band edges, any change in a larger supercell and any hydrogen-like estimate are taken from the first calculation, so those aren't checked.", "levels_above_valence_band": {"(+3/+2)": {"VASP_eV": 1.34, "dft_eV": 1.35, "difference_as_percent_of_the_gap": 0.5}, "(+2/+1)": {"VASP_eV": 1.61, "dft_eV": 1.62, "difference_as_percent_of_the_gap": 0.4}, "(+1/0)": {"VASP_eV": 2.08, "dft_eV": 2.09, "difference_as_percent_of_the_gap": 0.3}, "(0/−1)": {"VASP_eV": 2.27, "dft_eV": 2.28, "difference_as_percent_of_the_gap": 0.3}}, "formation_energy_from_the_elements_in_mid_gap": {"VASP_eV": 6.08, "dft_eV": 5.97, "difference_as_percent": -1.6}, "search_by_charge": {"+3": "It found no state more than 0.05 eV lower.", "+2": "It found no state more than 0.05 eV lower.", "+1": "It found no state more than 0.05 eV lower.", "0": "It found no state more than 0.05 eV lower.", "−1": "It found no state more than 0.05 eV lower."}}, "g0w0": {"method": "Our DFT code ran G₀W₀ from r²SCAN, without spin–orbit coupling, on the host's own cell, with a k-mesh of 6×6×2, and on the defect's closed shells, with the supercell's 96 sites and one k-point. A closed shell's quasiparticle gives the level with the atoms held, and our own code corrects that for the cell's size, taking its charge as a point. VASP's energy of the relaxation that follows is added where an electron leaves, and subtracted where one arrives. A level that takes several electrons at once is the mean of its steps. These levels weren't converged in the cell's size or checked against measurements, and a d or f level can depend strongly on the functional from which G₀W₀ starts.", "host's_gap_eV": 3.47, "levels": {"(+3/+2)": {"r²SCAN's_level_as_percent_of_HSE06's_gap": 43, "G₀W₀'s_level_above_its_valence_band_eV": 1.39, "as_percent_of_its_gap": 40, "steps": [{"from_charge": 3, "to_charge": 2, "G₀W₀'s_level_with_the_atoms_held_eV": 1.76, "r²SCAN's_relaxation_energy_eV": 0.47, "change_in_a_larger_supercell_eV": 0.1}]}, "(+2/+1)": {"r²SCAN's_level_as_percent_of_HSE06's_gap": 51, "G₀W₀'s_level_above_its_valence_band_eV": 1.57, "as_percent_of_its_gap": 45, "steps": [{"from_charge": 1, "to_charge": 2, "G₀W₀'s_level_with_the_atoms_held_eV": 0.92, "r²SCAN's_relaxation_energy_eV": 0.57, "change_in_a_larger_supercell_eV": 0.09}]}, "(+1/0)": {"r²SCAN's_level_as_percent_of_HSE06's_gap": 66, "G₀W₀'s_level_above_its_valence_band_eV": 2.17, "as_percent_of_its_gap": 62, "steps": [{"from_charge": 1, "to_charge": 0, "G₀W₀'s_level_with_the_atoms_held_eV": 2.69, "r²SCAN's_relaxation_energy_eV": 0.45, "change_in_a_larger_supercell_eV": -0.07}]}, "(0/−1)": {"r²SCAN's_level_as_percent_of_HSE06's_gap": 72, "G₀W₀'s_level_above_its_valence_band_eV": 2.28, "as_percent_of_its_gap": 66, "steps": [{"from_charge": -1, "to_charge": 0, "G₀W₀'s_level_with_the_atoms_held_eV": 1.82, "r²SCAN's_relaxation_energy_eV": 0.51, "change_in_a_larger_supercell_eV": -0.06}]}}}}, "HSE06": {"method": {"name": "HSE06 supercell at one k-point, with the atoms relaxed from where r²SCAN left them after a search in PBEsol, and corrected for its size, with r²SCAN's changes of energy in a larger supercell of 184 atoms", "program": "Our DFT code, after the semilocal runs in VASP 6.6.1, with our own scripts for the search, the relaxations and the size correction", "known_error": "As it's run here, against 18 measured levels of s and p elements on a site (13 in Si or Ge), this method was 0.08 eV off on average, or 9% of the gap (36% at worst), and mostly too high, where guessing mid-gap is 32% off. That passed our mark. The tests of the method as it's run here weren't blind: the calculation, and our rules for which values count, were refined after results on those cases had been seen, though nothing was fitted to them."}, "values": {"host_band_gap_eV": 3.14, "stable_charges": [3, 2, 1, 0, -1], "further_charges_may_be_stable": true, "transition_levels": [{"charges": "+3/+2", "above_valence_band_eV": 1.33, "below_conduction_band_eV": 1.81}, {"charges": "+2/+1", "above_valence_band_eV": 1.45, "below_conduction_band_eV": 1.69}, {"charges": "+1/0", "above_valence_band_eV": 2.03, "below_conduction_band_eV": 1.11}, {"charges": "0/-1", "above_valence_band_eV": 2.17, "below_conduction_band_eV": 0.97}], "capture_of_a_carrier": {"charge_before": 2, "captures": "electron", "zero_phonon_line_eV": 1.69, "relaxation_energy_eV": 0.56, "mean_phonon_energy_meV": 54, "huang_rhys_factor": 10.5, "classical_barrier_to_nonradiative_capture_eV": 0.57, "emission_peak_if_radiative_eV": 1.13, "emission_width_at_300_K_eV": 0.46}}}, "DD-RSH-CAM": {"method": {"name": "DD-RSH-CAM supercell at one k-point, with the atoms relaxed from where r²SCAN left them after a search in PBEsol, and corrected for its size, with r²SCAN's changes of energy in a larger supercell of 184 atoms", "program": "Our DFT code, after the semilocal runs in VASP 6.6.1, with our own scripts for the search, the relaxations and the size correction", "known_error": "As it's run here, against 16 measured levels of s and p elements on a site (13 in Si or Ge), this method was 0.10 eV off on average, or 10% of the gap (42% at worst), and mostly too high, where guessing mid-gap is 31% off. That passed our mark. It gave no value for 2 more. The tests of the method as it's run here weren't blind: the calculation, and our rules for which values count, were refined after results on those cases had been seen, though nothing was fitted to them."}, "values": {"host_band_gap_eV": 3.34, "stable_charges": [3, 2, 1, 0, -1], "further_charges_may_be_stable": true, "transition_levels": [{"charges": "+3/+2", "above_valence_band_eV": 1.47, "below_conduction_band_eV": 1.87}, {"charges": "+2/+1", "above_valence_band_eV": 1.59, "below_conduction_band_eV": 1.75}, {"charges": "+1/0", "above_valence_band_eV": 2.18, "below_conduction_band_eV": 1.16}, {"charges": "0/-1", "above_valence_band_eV": 2.33, "below_conduction_band_eV": 1.01}], "capture_of_a_carrier": {"charge_before": 2, "captures": "electron", "zero_phonon_line_eV": 1.75, "relaxation_energy_eV": 0.55, "mean_phonon_energy_meV": 53, "huang_rhys_factor": 10.5, "classical_barrier_to_nonradiative_capture_eV": 0.65, "emission_peak_if_radiative_eV": 1.2, "emission_width_at_300_K_eV": 0.46}}}}, "agreement": "The functionals r²SCAN, HSE06 and DD-RSH-CAM agree that this defect can turn positive (a donor level) or negative (an acceptor level), and that it is stable at a charge of +3, +2, +1, 0 and −1. A level counts here however deep it is, and needn't dope the crystal. Further charges may be stable in each. Of the levels that can be compared, (+2/+1) differs most: r²SCAN, HSE06 and DD-RSH-CAM put it 51%, 46% and 48% of the way up their gaps, and differ by 5% of the gap. These results aren't independent: the hybrids start from r²SCAN's structures and spins, or from each other's, and try no other charge, and r²SCAN takes HSE06's band edges.", "formation_energy_from_the_elements_in_mid_gap": {"about": "The guest comes from its element at 0 K, and any atom that it replaces returns to its own, so no compound limits their chemical potentials. The Fermi level is in the middle of HSE06's gap, and each method has its own lowest charge there. The elements have r²SCAN's structures and magnetic orders in each method, but for weak moments and moves worth under 0.05 eV, and any change that r²SCAN found in a larger supercell is added in each. Unless it's noted otherwise, the r²SCAN and rev-vdW-DF2 values are VASP's, shifted by our DFT code's difference from it on single points in r²SCAN. The HSE06 value comes from the same code and supercells as its levels, with no dispersion forces. The rev-vdW-DF2 value comes from single points in VASP on r²SCAN's structures and spins, at each charge within 0.5 eV of the lowest in r²SCAN. HSE06's and rev-vdW-DF2's formation energies haven't been checked against measurements. The charge in mid-gap is +2 in r²SCAN, +1 in HSE06, +1 in rev-vdW-DF2.", "r²SCAN": {"program": "VASP, shifted towards our DFT code", "charge": 2, "energy_eV": 5.97}, "HSE06": {"program": "our DFT code", "charge": 1, "energy_eV": 6.04, "by_charge_with_fermi_level_at_valence_band_top_eV": {"+3": 1.69, "+2": 3.02, "+1": 4.47, "0": 6.5, "−1": 8.68}}, "rev-vdW-DF2": {"program": "VASP, shifted towards our DFT code", "charge": 1, "energy_eV": 5.58}, "agreement": {"on_the_sign": "they agree", "spread_eV": 0.46, "spread_as_percent_of_the_mean_size": 8}}, "explaining_quantities": {"about": "These are for the first supercell, and the charges that came out stable, except those whose energy is only an estimate. Each functional relaxes from the last one's structure, and stops once it's predicted to gain under 8 meV more (16 in r²SCAN, after its first step), so distances may be a few hundredths of an Å off its own minimum, or still the last one's. One k-point can split bonds that should be equal, by as much as 6% for a soft centre in a narrow gap, and so a splitting of that size doesn't show a real distortion. A guest's move off its site may be false too. Orbitals are Kohn–Sham ones at the supercell's one k-point, which misses the band edges, and count from that functional's own valence-band top with no correction for the cell's charge, so they aren't transition levels. The nearest atoms needn't all be bonded.", "host_band_edges_on_r²SCAN's_structure_with_the_mean_potentials_aligned": {"r²SCAN": {"valence_band_top_eV": 0.0, "conduction_band_bottom_eV": 2.61}, "HSE06": {"valence_band_top_eV": -0.48, "conduction_band_bottom_eV": 2.66}}, "host_static_permittivity_in_r²SCAN_principal_values": [9.8, 9.8, 10.4], "r²SCAN": {"moments_and_shares": "within VASP's atomic spheres", "nearest_atoms_of_the_replaced_atom_Å": {"Si": [1.89, 1.89, 1.89, 1.89]}, "by_charge": {"+3": {"no_atom_moved_in_this_functional": true, "nearest_atoms_Å": {"C": [1.93, 1.95, 1.96], "Si": [2.29, 2.3, 2.35, 2.36, 2.37, 2.39]}, "guest_off_its_site_Å": 1.69, "largest_move_of_a_host_atom_Å": 0.4, "the_cell's_moment_μB": 0, "highest_filled_orbital": {"eV": -0.35, "percent_on_the_guest": 0}, "lowest_empty_orbital": {"eV": 1.92, "percent_on_the_guest": 2}}, "+2": {"no_atom_moved_in_this_functional": true, "nearest_atoms_Å": {"C": [1.93, 1.94, 1.94], "Si": [2.26, 2.26, 2.32, 2.34, 2.35, 2.35]}, "guest_off_its_site_Å": 1.72, "largest_move_of_a_host_atom_Å": 0.23, "the_cell's_moment_μB": 1, "moment_on_the_guest_μB": 0.02, "highest_filled_orbital": {"eV": 1.14, "percent_on_the_guest": 4}, "lowest_empty_orbital": {"eV": 1.86, "percent_on_the_guest": 2}}, "+1": {"is_settled": false, "nearest_atoms_Å": {"C": [1.89, 1.94, 1.94], "Si": [2.22, 2.22, 2.31, 2.31, 2.32]}, "guest_off_its_site_Å": 1.76, "largest_move_of_a_host_atom_Å": 0.31, "the_cell's_moment_μB": 0, "highest_filled_orbital": {"eV": 1.09, "percent_on_the_guest": 5}, "lowest_empty_orbital": {"eV": 2.17, "percent_on_the_guest": 2}}, "0": {"no_atom_moved_in_this_functional": true, "nearest_atoms_Å": {"C": [1.91, 1.95, 1.95], "Si": [2.2, 2.2, 2.32, 2.34, 2.34, 2.34]}, "guest_off_its_site_Å": 1.68, "largest_move_of_a_host_atom_Å": 0.32, "the_cell's_moment_μB": 1, "moment_on_the_guest_μB": 0.01, "highest_filled_orbital": {"eV": 1.54, "percent_on_the_guest": 2}, "lowest_empty_orbital": {"eV": 2.41, "percent_on_the_guest": 3}}, "-1": {"nearest_atoms_Å": {"C": [2.01, 2.02, 2.02], "Si": [2.18, 2.19, 2.2, 2.44, 2.45, 2.46]}, "guest_off_its_site_Å": 1.48, "largest_move_of_a_host_atom_Å": 0.61, "the_cell's_moment_μB": 0, "highest_filled_orbital": {"eV": 1.34, "percent_on_the_guest": 2}, "lowest_empty_orbital": {"eV": 3.01, "percent_on_the_guest": 0}}}}, "HSE06": {"moments_and_shares": "Hirshfeld's and Voronoi's, in our DFT code", "nearest_atoms_of_the_replaced_atom_Å": {"Si": [1.89, 1.89, 1.89, 1.89]}, "by_charge": {"+3": {"nearest_atoms_Å": {"C": [1.93, 1.95, 1.95], "Si": [2.3, 2.3, 2.36, 2.36, 2.36, 2.38]}, "guest_off_its_site_Å": 1.7, "largest_move_of_a_host_atom_Å": 0.4, "the_cell's_moment_μB": 0, "highest_filled_orbital": {"eV": -0.36, "percent_on_the_guest": 0}, "lowest_empty_orbital": {"eV": 2.58, "percent_on_the_guest": 6}}, "+2": {"nearest_atoms_Å": {"C": [1.92, 1.94, 1.94], "Si": [2.26, 2.26, 2.33, 2.34, 2.34, 2.35]}, "guest_off_its_site_Å": 1.73, "largest_move_of_a_host_atom_Å": 0.23, "the_cell's_moment_μB": 1, "moment_on_the_guest_μB": 0.03, "highest_filled_orbital": {"eV": 1.39, "percent_on_the_guest": 6}, "lowest_empty_orbital": {"eV": 2.49, "percent_on_the_guest": 5}}, "+1": {"nearest_atoms_Å": {"C": [1.89, 1.94, 1.94], "Si": [2.21, 2.21, 2.31, 2.31, 2.32]}, "guest_off_its_site_Å": 1.77, "largest_move_of_a_host_atom_Å": 0.31, "the_cell's_moment_μB": 0, "highest_filled_orbital": {"eV": 1.17, "percent_on_the_guest": 6}, "lowest_empty_orbital": {"eV": 2.77, "percent_on_the_guest": 6}}, "0": {"nearest_atoms_Å": {"C": [1.91, 1.96, 1.96], "Si": [2.2, 2.2, 2.33, 2.34, 2.34, 2.34]}, "guest_off_its_site_Å": 1.68, "largest_move_of_a_host_atom_Å": 0.32, "the_cell's_moment_μB": 1, "moment_on_the_guest_μB": 0.03, "highest_filled_orbital": {"eV": 1.74, "percent_on_the_guest": 5}, "lowest_empty_orbital": {"eV": 2.93, "percent_on_the_guest": 5}}, "-1": {"nearest_atoms_Å": {"C": [2.01, 2.01, 2.02], "Si": [2.17, 2.18, 2.2, 2.44, 2.44, 2.46]}, "guest_off_its_site_Å": 1.47, "largest_move_of_a_host_atom_Å": 0.61, "the_cell's_moment_μB": 0, "highest_filled_orbital": {"eV": 1.41, "percent_on_the_guest": 4}, "lowest_empty_orbital": {"eV": 3.55, "percent_on_the_guest": 0}}}}, "DD-RSH-CAM": {"moments_and_shares": "Hirshfeld's and Voronoi's, in our DFT code", "nearest_atoms_of_the_replaced_atom_Å": {"Si": [1.89, 1.89, 1.89, 1.89]}, "by_charge": {"+3": {"nearest_atoms_Å": {"C": [1.93, 1.95, 1.95], "Si": [2.3, 2.3, 2.36, 2.36, 2.36, 2.38]}, "guest_off_its_site_Å": 1.7, "largest_move_of_a_host_atom_Å": 0.4, "the_cell's_moment_μB": 0, "highest_filled_orbital": {"eV": -0.36, "percent_on_the_guest": 0}, "lowest_empty_orbital": {"eV": 2.84, "percent_on_the_guest": 6}}, "+2": {"nearest_atoms_Å": {"C": [1.92, 1.94, 1.94], "Si": [2.26, 2.26, 2.33, 2.34, 2.34, 2.34]}, "guest_off_its_site_Å": 1.73, "largest_move_of_a_host_atom_Å": 0.23, "the_cell's_moment_μB": 1, "moment_on_the_guest_μB": 0.03, "highest_filled_orbital": {"eV": 1.42, "percent_on_the_guest": 6}, "lowest_empty_orbital": {"eV": 2.75, "percent_on_the_guest": 5}}, "+1": {"nearest_atoms_Å": {"C": [1.89, 1.93, 1.94], "Si": [2.21, 2.22, 2.3, 2.31, 2.32]}, "guest_off_its_site_Å": 1.77, "largest_move_of_a_host_atom_Å": 0.31, "the_cell's_moment_μB": 0, "highest_filled_orbital": {"eV": 1.2, "percent_on_the_guest": 6}, "lowest_empty_orbital": {"eV": 3.03, "percent_on_the_guest": 6}}, "0": {"nearest_atoms_Å": {"C": [1.91, 1.96, 1.96], "Si": [2.2, 2.2, 2.33, 2.34, 2.34, 2.34]}, "guest_off_its_site_Å": 1.68, "largest_move_of_a_host_atom_Å": 0.32, "the_cell's_moment_μB": 1, "moment_on_the_guest_μB": 0.03, "highest_filled_orbital": {"eV": 1.77, "percent_on_the_guest": 5}, "lowest_empty_orbital": {"eV": 3.19, "percent_on_the_guest": 5}}, "-1": {"nearest_atoms_Å": {"C": [2.01, 2.01, 2.01], "Si": [2.17, 2.18, 2.2, 2.44, 2.44, 2.46]}, "guest_off_its_site_Å": 1.48, "largest_move_of_a_host_atom_Å": 0.61, "the_cell's_moment_μB": 0, "highest_filled_orbital": {"eV": 1.43, "percent_on_the_guest": 4}, "lowest_empty_orbital": {"eV": 3.76, "percent_on_the_guest": 0}}}}}, "structure": {"host": {"relaxed_in": "r²SCAN", "relaxed_by": "our DFT code", "cell": {"a": 3.078, "c": 10.077}, "sites": [["Si", "2a", 0, 0, 0], ["Si", "2b", "1/3", "2/3", 0.2501], ["C", "2a", 0, 0, 0.1874], ["C", "2b", "1/3", "2/3", 0.4381]], "starting_structure": "a calculated one from the Alexandria database"}, "defect_in_r²SCAN": {"supercell_vectors_Å": [[0.0, 0.0, 10.077], [9.233, 5.331, 0.0], [0.0, 10.662, 0.0]], "the_16_nearest_atoms_from_the_guest_by_charge_Å": {"+3": [["C", 0.18, 0.1, -1.92], ["C", 0.16, 1.85, 0.59], ["C", 1.69, -0.79, 0.59], ["Si", -1.43, 1.17, 1.34], ["Si", 0.31, -1.84, 1.35], ["Si", -1.42, -0.82, -1.69], ["Si", 0.17, 1.94, -1.34], ["Si", 1.77, -0.83, -1.34], ["Si", 1.76, 1.01, 1.27], ["C", -2.94, 0.11, -1.94], ["C", -1.37, -2.61, -1.94], ["C", -2.94, 1.88, 0.58], ["C", 0.16, -3.49, 0.58], ["C", -1.37, 0.99, 3.16], ["C", 0.18, -1.69, 3.16], ["C", -1.38, 2.77, -1.93]], "+2": [["C", 0.08, 0.04, -1.93], ["C", 0.14, 1.85, 0.55], ["C", 1.67, -0.81, 0.55], ["Si", -1.44, 1.14, 1.32], ["Si", 0.27, -1.82, 1.32], ["Si", -1.56, -0.91, -1.46], ["Si", 1.72, 0.99, 1.23], ["Si", 0.11, 1.9, -1.38], ["Si", 1.7, -0.85, -1.38], ["C", -2.96, 1.84, 0.54], ["C", 0.11, -3.49, 0.54], ["C", -1.41, 0.98, 3.14], ["C", 0.15, -1.72, 3.14], ["Si", -2.97, -1.72, 1.09], ["C", -3.01, 0.08, -2.0], ["C", -1.43, -2.65, -2.0]], "+1, not settled": [["C", 0.02, 0.01, -1.89], ["C", 0.12, 1.85, 0.57], ["C", 1.66, -0.82, 0.57], ["Si", -1.42, 1.05, 1.35], ["Si", 0.2, -1.76, 1.34], ["Si", 0.07, 1.87, -1.36], ["Si", 1.65, -0.88, -1.36], ["Si", 1.7, 0.98, 1.24], ["Si", -1.71, -0.99, -1.3], ["C", -2.97, 1.79, 0.56], ["C", 0.07, -3.47, 0.56], ["Si", -2.97, -1.72, 0.95], ["C", 0.13, -1.73, 3.17], ["C", -1.44, 0.98, 3.17], ["C", 1.64, 0.95, 3.11], ["C", -1.47, 2.72, -1.96]], "0": [["C", 0.07, 0.04, -1.91], ["C", 0.16, 1.87, 0.54], ["C", 1.7, -0.8, 0.54], ["Si", -1.45, 1.06, 1.27], ["Si", 0.19, -1.79, 1.27], ["Si", -1.66, -0.96, -1.31], ["Si", 1.74, 1.0, 1.2], ["Si", 0.13, 1.89, -1.38], ["Si", 1.7, -0.84, -1.38], ["Si", -2.78, -1.61, 0.89], ["C", -2.96, 1.9, 0.52], ["C", 0.17, -3.51, 0.52], ["C", -1.38, 1.02, 3.13], ["C", 0.19, -1.71, 3.13], ["C", -3.0, 0.11, -2.04], ["C", -1.41, -2.65, -2.04]], "-1": [["C", 0.01, -0.3, -1.99], ["C", 1.53, -1.21, 0.5], ["C", -1.53, -1.22, 0.5], ["Si", -1.66, 0.65, 1.24], ["Si", 1.66, 0.67, 1.25], ["Si", 0.0, 1.65, -1.46], ["Si", -1.56, -1.24, -1.41], ["Si", 1.57, -1.24, -1.41], ["Si", 0.0, -2.17, 1.15], ["Si", 0.01, 2.61, 0.89], ["C", -3.19, 1.42, 0.48], ["C", -1.58, 0.49, 3.11], ["C", 3.19, 1.41, 0.48], ["C", 1.59, 0.49, 3.11], ["C", -1.6, 2.34, -2.11], ["C", 1.61, 2.34, -2.11]]}}}, "notes": {"on all the methods": ["Charges from +3 to −3 were calculated, in a supercell of 96 atoms whose images lie 10.1 Å apart. There, at one mean-value k-point, away from Γ, VASP relaxed 133 defect structures with PBEsol, and then, with r²SCAN, the best at each charge that the defect held. A relaxation stops, often at its first step in the second functional, once it is predicted to gain under 4 meV more in the first or 8 meV in the second (16 after its first step), and that gain is counted. One that runs out of steps may have up to 50 meV left. The size correction (after Kumagai and Oba) uses a static permittivity of 9.8 to 10.4 by axis. Of the structures in PBEsol, 60 began from random distortions on the reported site, at charges of +3, +2, +1, 0 and −1. Where PBEsol left other forms near the best there, the lowest few were relaxed in r²SCAN too. Last, six in PBEsol began from the best structure of a nearby charge. That stage found no clearly lower state that is counted. Since the first supercell's size can decide between close structures, one more of them, at a charge of 0, was relaxed in r²SCAN in a larger one too. No clearly lower state came of that. Each of two sites of C had its own search through the charges. The numbers here are for the site C1, on which the defect costs least in r²SCAN, to within 0.05 eV, at a charge of 0.", "The levels on the other site are only for information, and are from r²SCAN's energies in the first supercell, counted from HSE06's valence-band top. On C2 it costs 0.19 eV more in mid-gap, and has (+3/+2) at 1.24 eV; (+2/+1) at 1.60 eV; (+1/0) at 2.24 eV; (0/−1) at 2.27 eV.", "No charge more positive than +3 was calculated, though it may reach one, so a level may be missing, and the formation energy too high.", "Only the nearest neighbours are listed, so longer bonds may be left out.", "An element's sites are numbered in the order in which the structure lists them.", "Every value leaves out spin–orbit coupling, which in r²SCAN hardly changes the host's gap.", "The host was relaxed with its symmetry kept. On a coarser k-mesh that both codes took, VASP's gap with the supercell's PAW files differs from our DFT code's in HSE06 by +0.004 eV (+0.1%), and in DD-RSH-CAM by +0.027 eV (+0.8%).", "DD-RSH-CAM's share of exact exchange comes from the electronic permittivity in r²SCAN, and wasn't made self-consistent. Fitted to the screening in the random-phase approximation on r²SCAN's bands, its inverse range is 1.45 Å⁻¹.", "The search can still miss a lower structure. In 91 settled defects of a random sample, twelve further random starting structures at each charge that they held lowered the least energy at some Fermi level by over 0.1 eV in 11, in r²SCAN's first supercell. The median of those falls was 0.4 eV (17% of the gap), and the largest 1.9 eV. Counting unstable charges too, 27 of 424 states fell by over 0.1 eV. This record's values include no such further random structures.", "To scale any error here, 0.1 eV is 3.2% of this crystal's gap in HSE06. The tests and other runs of ours that the methods' notes cite mostly used earlier builds of the programs."], "on r²SCAN": ["Aligned by the mean electrostatic potential, HSE06's valence-band top lies 0.48 eV below r²SCAN's, and its conduction-band bottom 0.05 eV above r²SCAN's, whose gap is 2.61 eV with the supercell's settings. Unless it is said below, a deep level stays put while those edges move, so its depth changes by that edge's shift.", "With r²SCAN, VASP also relaxed the states that are stable or nearly so in a larger supercell, of 184 atoms whose images lie 13.0 Å apart, and corrected them likewise. That changed their energies by −0.07 eV at +3, +0.03 eV at +2, +0.12 eV at +1, +0.05 eV at 0 and −0.01 eV at −1. The results include those changes, while the structures and the relaxation that follows a capture are the first cell's. Any other charge takes the change of the nearest one that was repeated. Counting from the valence-band top, the first cell alone gave (+3/+2) at 1.24 eV; (+2/+1) at 1.52 eV; (+1/0) at 2.15 eV; (0/−1) at 2.32 eV.", "At a charge of −1, it has 3 C at 2.01 Å and 5 Si at 2.18 to 2.45 Å, where C had 4 Si at 1.89 Å (of which 1 Si is now 2.76 Å away), and lies 1.5 Å off the site. At a charge of 0, with one unpaired electron and 52% of the atoms' spin on two Si, it has 3 C at 1.91 to 1.95 Å and 3 Si at 2.20 to 2.32 Å, where C had 4 Si at 1.89 Å (of which 1 Si is now 3.34 Å away), and lies 1.7 Å off the site. At a charge of +1, it has 3 C at 1.89 to 1.94 Å and 2 Si at 2.22 Å, where C had 4 Si at 1.89 Å (of which 2 Si are now 2.37 to 3.56 Å away), and lies 1.8 Å off the site. At a charge of +2, with one unpaired electron and 54% of the atoms' spin on four Si, it has 3 C at 1.94 Å and 6 Si at 2.26 to 2.35 Å, where C had 4 Si at 1.89 Å (of which 1 Si is now 3.60 Å away), and lies 1.7 Å off the site. At a charge of +3, it has 3 C at 1.95 Å and 3 Si at 2.29 to 2.35 Å, where C had 4 Si at 1.89 Å (of which 1 Si is now 3.65 Å away), and lies 1.7 Å off the site.", "At a charge of +1 the defect can capture a hole from the valence-band top, which frees 1.61 eV. The atoms then move, by 1.7 amu^½ Å in mass-weighted distance, and give 0.57 eV to phonons, so the emission peaks at 1.04 eV. Of that relaxation, 0.10 eV is the correction for the cell's size, mostly for the ions' polarisation beyond it. The motion and its forces are only those within the cell. By the forces that set off that motion, the phonons' mean energy is 59 meV, and so the Huang–Rhys factor is 9.7. That makes the band 0.43 eV wide at half its height in the cold, and 0.48 eV at 300 K. The two states' parabolas cross 0.48 eV up, which is the classical barrier to capture without light. Any error in HSE06's gap passes into these energies. Stiff modes rule the phonons' mean energy, so the Huang–Rhys factor is a lower bound. In our tests of an earlier version of this method in GaN, emission peaks were 0.15 to 0.9 eV too low, or 4 to 26% of its gap.", "The spin isn't settled, since in the first supercell, with two unpaired electrons the charge of +1 lies only about 0.10 eV higher than with none.", "With the Fermi level at the valence-band top, the formation energy is 16.11 eV at a charge of −3. By these runs that charge is never stable, and in a larger cell the defect may not keep it.", "The size correction reaches 1.6 eV in the first supercell, so the energy at a charge of +3 is less sure. The charge 0 is stable by only 0.09 eV, which is within this method's error, so it may not be stable at all. HSE06 often makes so wide a gap too narrow, by a few tenths of an eV or, in the widest, by over 2 eV, so levels may lie further from one edge or both than is given, and one just inside the true gap may be missed. The edges' error also passes into the formation energies of charged states, and of those with a shallow or localised carrier.", "The chemical potentials rest on energies at 0 K in r²SCAN, by our DFT code, of the elements, the host and any competing phases, each relaxed within its symmetry and searched for lower magnetic states in small cells. Those phases were picked from lists of known and predicted crystals by earlier calculations and learned potentials' estimates, so one may have been missed. Unmeasured cells that seem to be only the host with a little of the guest weren't counted.", "The formation energy depends only on the difference between the two chemical potentials, and other pairs may give the same."], "on HSE06": ["Our DFT code then relaxed the perfect cell and eight of the defect's structures in HSE06, on the same lattice. The perfect cell's atoms hardly moved. The valence-band top and the gap of 3.14 eV are HSE06's by our DFT code for the crystal's own cell, whose atoms were relaxed likewise, but on a k-mesh and with its symmetry kept. That hardly changed the gap.", "At each structure's end our DFT code searched for a lower electronic state, with the net spin free. The atoms were held in that search, so it can miss a state that is lower only once they have moved. For the states that count it found none more than 0.03 eV lower.", "With r²SCAN, VASP also relaxed the states that are stable or nearly so in a larger supercell, of 184 atoms whose images lie 13.0 Å apart, and corrected them likewise. That changed their energies by −0.07 eV at +3, +0.03 eV at +2, +0.12 eV at +1, +0.05 eV at 0 and −0.01 eV at −1. HSE06 wasn't run in that cell, and its energies at those charges are given the same changes. Any other charge takes the change of the nearest one that was repeated.", "As the Fermi level rises through the gap, the defect's charge goes from +3 to +2, then +1, then 0, then −1. (+3/+2) lies 1.33 eV above the valence-band top and 1.81 eV below the conduction-band bottom. (+2/+1) lies 1.45 eV above the valence-band top and 1.69 eV below the conduction-band bottom. (+1/0) lies 2.03 eV above the valence-band top and 1.11 eV below the conduction-band bottom. (0/−1) lies 2.17 eV above the valence-band top and 0.97 eV below the conduction-band bottom.", "Counting from the valence-band top, the study from r²SCAN's energies, in the same gap, has (+3/+2) at 1.34 eV; (+2/+1) at 1.61 eV; (+1/0) at 2.08 eV; (0/−1) at 2.27 eV.", "At a charge of −1, it has 3 C at 2.01 Å and 5 Si at 2.17 to 2.44 Å, where C had 4 Si at 1.89 Å (of which 1 Si is now 2.75 Å away), and lies 1.5 Å off the site. At a charge of 0, with one unpaired electron and 42% of the atoms' spin on two Si, it has 3 C at 1.91 to 1.96 Å and 3 Si at 2.20 to 2.33 Å, where C had 4 Si at 1.89 Å (of which 1 Si is now 3.34 Å away), and lies 1.7 Å off the site. At a charge of +1, it has 3 C at 1.89 to 1.94 Å and 2 Si at 2.21 Å, where C had 4 Si at 1.89 Å (of which 2 Si are now 2.37 to 3.56 Å away), and lies 1.8 Å off the site. At a charge of +2, with one unpaired electron and 52% of the atoms' spin on four Si, it has 3 C at 1.93 Å and 5 Si at 2.26 to 2.34 Å, where C had 4 Si at 1.89 Å (of which 1 Si is now 3.62 Å away), and lies 1.7 Å off the site. At a charge of +3, it has 3 C at 1.94 Å and 2 Si at 2.30 Å, where C had 4 Si at 1.89 Å (of which 2 Si are now 2.36 to 3.69 Å away), and lies 1.7 Å off the site.", "The defect's own relaxation in HSE06 gained 0.01 eV at +3, 0.01 eV at +2, 0.01 eV at +1, 0.00 eV at 0, 0.00 eV at −1, 0.00 eV at −2 and 0.00 eV at −3.", "At a charge of +2 the defect can capture an electron from the conduction-band bottom, which frees 1.69 eV. The atoms then move, by 1.8 amu^½ Å in mass-weighted distance, and give 0.56 eV to phonons, so the emission peaks at 1.13 eV. Of that relaxation, 0.09 eV is the correction for the cell's size, mostly for the ions' polarisation beyond it. The motion and its forces are only those within the cell. By the forces that set off that motion, the phonons' mean energy is 54 meV, and so the Huang–Rhys factor is 10. That makes the band 0.41 eV wide at half its height in the cold, and 0.46 eV at 300 K. The two states' parabolas cross 0.57 eV up, which is the classical barrier to capture without light. Any error in HSE06's gap passes into these energies. Stiff modes rule the phonons' mean energy, so the Huang–Rhys factor is a lower bound. This hybrid's light, as it's calculated here, wasn't checked against measurement.", "The charges +2 and 0 are stable by 0.07 eV at most, which is within this method's error, so they may not all be stable. HSE06 often makes so wide a gap too narrow, by a few tenths of an eV or, in the widest, by over 2 eV, so levels may lie further from one edge or both than is given, and one just inside the true gap may be missed."], "on DD-RSH-CAM": ["Our DFT code then relaxed the perfect cell and eight of the defect's structures in DD-RSH-CAM, on the same lattice. The perfect cell's atoms hardly moved. The valence-band top and the gap of 3.34 eV are DD-RSH-CAM's by our DFT code for the crystal's own cell, whose atoms were relaxed likewise, but on a k-mesh and with its symmetry kept. That hardly changed the gap. DD-RSH-CAM's share of exact exchange falls from 100% at short range to 15% at long range, which is the inverse of the crystal's electronic permittivity, and is half way between at 0.3 Å.", "At each structure's end our DFT code searched for a lower electronic state, with the net spin free. The atoms were held in that search, so it can miss a state that is lower only once they have moved. For the states that count it found none more than 0.03 eV lower.", "With r²SCAN, VASP also relaxed the states that are stable or nearly so in a larger supercell, of 184 atoms whose images lie 13.0 Å apart, and corrected them likewise. That changed their energies by −0.07 eV at +3, +0.03 eV at +2, +0.12 eV at +1, +0.05 eV at 0 and −0.01 eV at −1. DD-RSH-CAM wasn't run in that cell, and its energies at those charges are given the same changes. Any other charge takes the change of the nearest one that was repeated.", "As the Fermi level rises through the gap, the defect's charge goes from +3 to +2, then +1, then 0, then −1. (+3/+2) lies 1.47 eV above the valence-band top and 1.87 eV below the conduction-band bottom. (+2/+1) lies 1.59 eV above the valence-band top and 1.75 eV below the conduction-band bottom. (+1/0) lies 2.18 eV above the valence-band top and 1.16 eV below the conduction-band bottom. (0/−1) lies 2.33 eV above the valence-band top and 1.01 eV below the conduction-band bottom.", "Counting from the valence-band top, the study from r²SCAN's energies, in HSE06's gap of 3.1 eV, has (+3/+2) at 1.34 eV; (+2/+1) at 1.61 eV; (+1/0) at 2.08 eV; (0/−1) at 2.27 eV. That puts (+3/+2) 1.80 eV, (+2/+1) 1.53 eV, (+1/0) 1.06 eV and (0/−1) 0.87 eV below HSE06's conduction-band bottom.", "At a charge of −1, it has 3 C at 2.01 Å and 5 Si at 2.17 to 2.44 Å, where C had 4 Si at 1.89 Å (of which 1 Si is now 2.76 Å away), and lies 1.5 Å off the site. At a charge of 0, with one unpaired electron and 41% of the atoms' spin on two Si, it has 3 C at 1.91 to 1.96 Å and 3 Si at 2.20 to 2.33 Å, where C had 4 Si at 1.89 Å (of which 1 Si is now 3.35 Å away), and lies 1.7 Å off the site. At a charge of +1, it has 3 C at 1.89 to 1.94 Å and 2 Si at 2.22 Å, where C had 4 Si at 1.89 Å (of which 2 Si are now 2.37 to 3.57 Å away), and lies 1.8 Å off the site. At a charge of +2, with one unpaired electron and 51% of the atoms' spin on four Si, it has 3 C at 1.93 Å and 6 Si at 2.26 to 2.34 Å, where C had 4 Si at 1.89 Å (of which 1 Si is now 3.63 Å away), and lies 1.7 Å off the site. At a charge of +3, it has 3 C at 1.94 Å and 2 Si at 2.30 Å, where C had 4 Si at 1.89 Å (of which 2 Si are now 2.36 to 3.70 Å away), and lies 1.7 Å off the site.", "The defect's own relaxation in DD-RSH-CAM gained 0.01 eV at +3, 0.01 eV at +2, 0.01 eV at +1, 0.00 eV at 0, 0.00 eV at −1, 0.00 eV at −2 and 0.01 eV at −3.", "At a charge of +2 the defect can capture an electron from the conduction-band bottom, which frees 1.75 eV. The atoms then move, by 1.8 amu^½ Å in mass-weighted distance, and give 0.55 eV to phonons, so the emission peaks at 1.20 eV. Of that relaxation, 0.09 eV is the correction for the cell's size, mostly for the ions' polarisation beyond it. The motion and its forces are only those within the cell. By the forces that set off that motion, the phonons' mean energy is 53 meV, and so the Huang–Rhys factor is 11. That makes the band 0.40 eV wide at half its height in the cold, and 0.46 eV at 300 K. The two states' parabolas cross 0.65 eV up, which is the classical barrier to capture without light. Any error in DD-RSH-CAM's gap passes into these energies. Stiff modes rule the phonons' mean energy, so the Huang–Rhys factor is a lower bound. This hybrid's light, as it's calculated here, wasn't checked against measurement.", "The charges +2 and 0 are stable by 0.07 eV at most, which is within this method's error, so they may not all be stable."]}, "run_times": ["HSE06 single point, with a search for lower states, in our DFT code (96 atoms): 147 s on 8 vCPUs (AMD EPYC).", "HSE06 relaxation, with a search for lower states, in our DFT code (96 atoms): 65 s on 8 vCPUs (AMD EPYC).", "HSE06 band edges of the host in our DFT code, 2 runs (8 atoms): 6 to 9 s each on 16 vCPUs (AMD EPYC).", "HSE06 relaxation of the host's own cell in our DFT code (8 atoms): 11 s on 8 vCPUs (AMD EPYC).", "HSE06 relaxation, with a search for lower states, in our DFT code, 8 runs (96 atoms): 12 to 24 s each on one H200.", "DD-RSH-CAM single point, with a search for lower states, in our DFT code (96 atoms): 237 s on 8 vCPUs (AMD EPYC).", "DD-RSH-CAM relaxation, with a search for lower states, in our DFT code (96 atoms): 75 s on 8 vCPUs (AMD EPYC).", "DD-RSH-CAM band edges of the host in our DFT code, 2 runs (8 atoms): 7 to 9 s each on 16 vCPUs (AMD EPYC).", "DD-RSH-CAM relaxation of the host's own cell in our DFT code (8 atoms): 19 s on 8 vCPUs (AMD EPYC).", "DD-RSH-CAM relaxation, with a search for lower states, in our DFT code, 8 runs (96 atoms): 17 to 31 s each on one H200.", "HSE06 single point, with a search for lower states, in our DFT code (96 atoms): 13 s on one H200.", "DD-RSH-CAM single point, with a search for lower states, in our DFT code (96 atoms): 16 s on one H200.", "HSE06 single point of a reference in our DFT code, 2 runs (1 to 4 atoms): 16 s each on 8 vCPUs (AMD EPYC, Intel Xeon).", "r²SCAN single point, with a search for lower states, in our DFT code, 6 runs (96 atoms): 39 to 197 s each on 8 vCPUs (AMD EPYC, Intel Xeon).", "r²SCAN single point of a reference in our DFT code, 2 runs (1 to 4 atoms): 3 to 4 s each on 8 vCPUs (AMD EPYC).", "G₀W₀ of the host in our DFT code (8 atoms): 7 s on 16 vCPUs (AMD EPYC).", "G₀W₀ of a doped supercell in our DFT code, 3 runs (96 atoms): 62 to 75 s each on 16 vCPUs (AMD EPYC)."]}